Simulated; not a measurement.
{"formula": "Er2CdS4", "space_group": "Fd-3m", "property": "an insulator's quasiparticle gap, as photoemission measures it", "method": {"name": "G₀W₀, starting from the crystal as relaxed in r²SCAN", "program": "dft", "settings": {"start": "r²SCAN"}, "as_run": ["G₀W₀ from r²SCAN, by the DFT code, on the structure that r²SCAN relaxed in the DFT code, with the screening's full dependence on frequency and without spin–orbit coupling or phonons."], "by_quantity": ["band gap, least direct gap: G₀W₀ from r²SCAN"], "in_general": "One step of many-body perturbation theory corrects a starting functional's band edges for screened exchange and correlation. Excitons, phonons and spin–orbit coupling, which usually lower absorption edges, are left out. Started from r²SCAN it averaged 0.1 eV above 24 simple solids' measured gaps, and started from HSE06 0.3, scattering by 0.2. From r²SCAN, shallow filled d levels left gaps too narrow, by 1.4 eV in CuCl and 0.5 in ZnO, probably partly because our basis is incomplete. The DFT code calculates the quasiparticle levels. Our own scripts extrapolate them in plane waves and k-points, interpolate the corrections onto the crystal's denser bands, and for heavy atoms may estimate spin–orbit coupling from its effect in r²SCAN.", "caveats": ["Our PAW files hold the 4f electrons of Er in the core, as those of a trivalent ion, so its 4f moments and levels are left out unless a method treats that shell by name."]}, "notes": ["G₀W₀ from r²SCAN, by the DFT code, on the structure that r²SCAN relaxed in the DFT code, with the screening's full dependence on frequency and without spin–orbit coupling or phonons.", "The 4f electrons of Er are held in the core, so this is the gap between the other bands, and any 4f level inside it is missed. There is no harder PAW file with that core, so every run has the usual one for Er."], "structure": {"origin_choice": 2, "cell": {"a": 11.155}, "sites": [["Er", "16c", 0, 0, 0], ["Cd", "8b", 0.375, 0.375, 0.375], ["S", "32e", 0.2425, 0.2425, 0.2425]], "relaxed_in": "r²SCAN", "starting_structure": "a measured one from the Crystallography Open Database"}, "values": {"band_gap_by_G₀W₀_from_r²SCAN_in_eV": 2.71, "least_direct_gap_by_G₀W₀_from_r²SCAN_in_eV": 2.71, "excess_of_the_least_direct_gap_over_the_band_gap_by_G₀W₀_from_r²SCAN_in_eV": 0}, "notes_on_the_results": {"notes": ["Band gap by G₀W₀: 2.71 eV, direct, at Γ.", "In r²SCAN, G₀W₀'s two edge states lie 1.58 eV apart. With bare exact exchange in place of r²SCAN's exchange and correlation they would lie 8.2 eV apart, so screening takes back 5.5 eV. The quasiparticles' weights Z are 0.77 at the top and 0.81 at the bottom.", "Convergence: 32 k-points, with the screening and the empty bands cut off at 100 eV, give an unconverged 2.50 eV. Extrapolating the mesh, from 16 and 32 points, changes that by +0.01 eV. Extrapolating the basis, by runs with harder PAW files and cutoffs of up to 260 eV on a coarser mesh, and by a remainder that is fitted to higher cutoffs in small cells, changes it by +0.20 eV. The numerical error is about ±0.06 eV, mostly from the basis."], "on_the_method": {"caveats": ["The numerical error is about ±0.06 eV, mostly from the basis."], "uncertainty_of_the_calculation": {"band gap": "0.06 eV"}}}, "run_times": {"this_calculation": ["G₀W₀@r²SCAN quasiparticle energies with their ground state, 5 runs (14 atoms): from 25 s (1 k-point, 854 bands, 100 eV screening cutoff) to 46 s (1 k-point, 1,736 bands, 165 eV screening cutoff) on 4 vCPUs (Intel Xeon), summing to 3.0 min.", "G₀W₀@r²SCAN quasiparticle energies with their ground state, 2 runs (14 atoms): 17 s (1 k-point, 3,369 bands, 260 eV screening cutoff) and 18 s (32 k-points, 854 bands, 100 eV screening cutoff) on 16 vCPUs (AMD EPYC).", "r²SCAN single point with band energies, 2 runs (14 atoms, 3×3×3 k-mesh, bands at 1 k-point): 8 to 22 s each on 4 vCPUs (Intel Xeon).", "Together these used 23 vCPU-minutes."]}}